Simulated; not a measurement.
{"formula": "Pb2VO2(SeO3)2Cl", "space_group": "P2_1", "property": "relaxed structure and ground state", "method": {"name": "BEEF-vdW", "program": "VASP 6.6.1", "in_general": "The crystal is relaxed with density functional theory in VASP, a plane-wave PAW code, using BEEF-vdW, a nonlocal van der Waals functional that was trained on molecules, solids and surfaces, with spin. DFT starts from a learned potential's guess (PET-MAD or PET-OMat) where that lies near the starting structure, and from the starting structure too where the guess goes far. A few collinear magnetic orders are tried wherever a moment survives, and the relaxation keeps the starting symmetry unless such an order lowers it. All this is at 0 K, for perfectly ordered crystals, without zero-point energy, spin–orbit coupling or a Hubbard U. VASP gives the energies, forces and stresses, and our own optimiser moves the atoms and the cell, with the stress corrected for the finite cutoff.", "caveats": ["Spin–orbit coupling, which is left out, may narrow this gap. In our tests on 186 insulators with lead, pooled over methods from PBE and r²SCAN to hybrids and G₀W₀, it took 0.3 eV off the gap in the median, and up to 1.4."]}, "values": {"volume_Å3_per_atom": 17.11, "density_g_per_cm3": 5.45, "formation_energy_eV_per_atom": -1.361, "band_gap_eV": 1.69, "least_direct_gap_eV": 1.72, "magnetic_order": "none"}, "structure": {"cell": {"a": 8.634, "b": 5.414, "c": 11.085, "beta": 112.41}, "sites": [["Pb", "2a", 0.1779, 0, 0.187], ["Pb", "2a", 0.3006, 0.4584, 0.4978], ["V", "2a", 0.3517, 0.4848, 0.9444], ["Se", "2a", 0.1276, 0.9653, 0.8112], ["Se", "2a", 0.4908, 0.4504, 0.2732], ["Cl", "2a", 0.1323, 0.9409, 0.4466], ["O", "2a", 0.0822, 0.407, 0.2538], ["O", "2a", 0.1311, 0.2324, 0.8966], ["O", "2a", 0.1861, 0.7391, 0.9404], ["O", "2a", 0.3297, 0.3806, 0.1278], ["O", "2a", 0.3282, 0.5145, 0.792], ["O", "2a", 0.4214, 0.7056, 0.332], ["O", "2a", 0.4425, 0.2275, 0.3685], ["O", "2a", 0.4763, 0.1615, 0.9704]], "relaxed_in": "BEEF-vdW", "starting_structure": "a measured one from the Crystallography Open Database", "before_relaxation": {"space_group": "P2_1", "cell": {"a": 8.333, "b": 5.317, "c": 10.71, "beta": 111.7}, "sites": [["Pb", "2a", 0.1767, 0, 0.1829], ["Pb", "2a", 0.2927, 0.458, 0.5025], ["V", "2a", 0.3467, 0.4774, 0.9432], ["Se", "2a", 0.125, 0.9668, 0.808], ["Se", "2a", 0.4919, 0.4532, 0.2748], ["Cl", "2a", 0.1195, 0.9442, 0.4466], ["O", "2a", 0.0885, 0.4186, 0.2591], ["O", "2a", 0.1312, 0.2324, 0.8981], ["O", "2a", 0.174, 0.7419, 0.9349], ["O", "2a", 0.3269, 0.3834, 0.1282], ["O", "2a", 0.3293, 0.5123, 0.7878], ["O", "2a", 0.424, 0.7131, 0.3324], ["O", "2a", 0.4433, 0.233, 0.3738], ["O", "2a", 0.4784, 0.1561, 0.9692]]}}, "measured": ["Measured at an unlisted temperature: a = 8.333 Å, b = 5.317 Å, c = 10.710 Å and β = 111.70° (Cao et al., Inorganic Chemistry, 2014; COD 4340646). The relaxed volume is 8.7% larger. In the measured cell, the relaxed fractional coordinates put every atom within 0.11 Å of its measured place."], "notes_on_the_results": {"notes": ["Relaxed Pb₂VO₂(SeO₃)₂Cl: space group P2_1, 28 atoms in the primitive cell, 17.11 Å³ per atom, 5.45 g/cm³", "Neighbours: Pb1 has 5 O at 2.56 to 2.86 Å and 1 Cl at 3.07 Å [2 more O at 3.10 to 3.19 Å]. Pb2 has 5 O at 2.54 to 2.78 Å and 2 Cl at 2.94 and 3.11 Å [1 more O at 3.19 Å]. V has 6 O (2 at 1.63 to 1.72 and 4 at 1.97 to 2.24 Å, the nearest two 105° apart) [VO₆ octahedron, uneven bonds, angles 72 to 105°]. Se1 and Se2 have 3 O at 1.70 to 1.80 Å [SeO₃ trigonal pyramid]. Cl has 3 Pb (1 at 2.94, 1 at 3.07 and 1 at 3.11 Å). O1 has 1 Se at 1.70 Å and 2 Pb at 2.56 and 2.66 Å. O2 and O4 have 1 Se at 1.72 Å, 1 V at 2.19 to 2.24 Å (Se–O–V 119°) and 1 Pb at 2.66 to 2.86 Å. O3 has 1 Se at 1.80 Å and 1 V at 1.97 Å (Se–O–V 118°). O5 has 1 V at 1.63 Å. O6 and O7 have 1 Se at 1.73 to 1.76 Å and 3 Pb at 2.54 to 2.78 Å. O8 has 2 V at 1.72 and 2.02 Å (150° apart). The shortest Pb–Se distance is 3.47 Å and V–V 3.61 Å.", "DFT ends in this structure both from the starting structure and from a learned potential's guess.", "Formation energy: −1.361 eV per atom, from fcc Pb (space group Fm-3m), bcc V (space group Im-3m), trigonal Se (space group P3_121), Cl₂ molecules and O₂ molecules.", "Magnetism: no moments survive from a start with parallel spins.", "Band gap (BEEF-vdW): 1.69 eV, indirect, from a point near k = (0, 0.28, 0.5) to Γ. The least direct gap is 1.72 eV, at the zone-boundary point k = (0, 0, 0.5). Spin–orbit coupling, which is left out, may narrow this gap. In our tests on 186 insulators with lead, pooled over methods from PBE and r²SCAN to hybrids and G₀W₀, it took 0.3 eV off the gap in the median, and up to 1.4. Here k is in the reciprocal axes of the conventional cell."]}, "run_times": {"this_calculation": ["The learned potential PET-OMat, first guess at the structure, which DFT may not use (28 atoms): 10 s on 4 vCPUs (Intel Xeon).", "VASP, BEEF-vdW single point, 2 runs (28 atoms, 12 k-points, spin-polarised, light settings): 89 s to 2.3 min each on 32 vCPUs (Intel Xeon).", "The learned potential PET-OMat, finite-difference Hessian to precondition DFT's relaxation, 3 runs (28 atoms): 14 to 16 s each on 4 vCPUs (AMD EPYC), summing to 44 s.", "VASP, BEEF-vdW relaxation, 3 runs (28 atoms): from 9.3 min (12 k-points, 8 steps) to 18 min (50 k-points, 3 steps) on 32 vCPUs, summing to 41 min.", "VASP, BEEF-vdW single point with band energies (28 atoms, 24 k-points, bands at 78 k-points): 17 min on 32 vCPUs (AMD EPYC).", "Together these used 33 vCPU-hours."]}}